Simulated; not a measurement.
{"formula": "PbTiO3", "space_group": "C2/c", "property": "point defect", "of": {"defect": "interstitial Pb"}, "method": {"name": "r²SCAN supercell at one k-point, searched from several starting structures in PBEsol, relaxed in VASP, given its energies by single points in our DFT code, corrected for its size, and set against HSE06's band edges", "program": "VASP 6.6.1 for the supercells' structures, with our DFT code for their energies, our DFT code for the band edges and the permittivity, and pydefect 0.10.1 for the correction", "known_error": "This sort of defect wasn't checked systematically, but donors' levels deeper than 0.1 eV were 0.4 eV from measured ones on average, and anion vacancies' 0.6 eV; formation energies were 0.5 eV off for Schottky and Frenkel pairs, nearly all in halides, and a like calculation of neutral oxygen vacancies was 0.8 eV off. All those tests but the oxygen vacancies' had VASP's energies for the supercells, and not our DFT code's. The cells weren't relaxed again in our DFT code, which would usually change the energies only slightly. A capture's relaxation and emission peak are more sensitive to that."}, "notes": ["Charges from +4 to −2 were calculated, in a supercell of 60 atoms whose images lie 9.5 Å apart. There, at one mean-value k-point, away from Γ, VASP relaxed 17 defect structures with PBEsol, and then, with r²SCAN, the best at each charge that the defect held. A relaxation stops, often at its first step in the second functional, once it is predicted to gain under 4 meV more in the first or 8 meV in the second, and that gain is counted. One that runs out of steps may have up to 50 meV left. The size correction (after Kumagai and Oba) uses a static permittivity of 22 to 56 by axis.", "The remaining notes are on the crystal's structure and ground state.", "In a wide-gap oxide of Ti, V, Nb, Ta, Mo or W, the gap in r²SCAN is typically 0 to 15% below the measured edge of absorption, by our tests."], "caution": "Some of these results are doubtful; see the notes after them.", "structure": {"cell": {"a": 10.282, "b": 11.968, "c": 5.163, "beta": 88.39}, "sites": [["Pb", "8f", 0.1973, 0.1523, 0.2499], ["Ti", "4e", 0, 0.4304, 0.25], ["Ti", "4e", 0, 0.6977, 0.25], ["O", "8f", 0.0962, 0.4388, 0.9158], ["O", "8f", 0.102, 0.323, 0.4198], ["O", "8f", 0.1381, 0.2159, 0.8516]], "relaxed_in": "r²SCAN", "starting_structure": "a calculated one from the Alexandria database"}, "values": {"host_band_gap_eV": 3.85, "stable_charges": [4, 3, 2, 1, 0, -2], "further_charges_may_be_stable": true, "transition_levels": [{"charges": "+4/+3", "above_valence_band_eV": null, "below_conduction_band_eV": null}, {"charges": "+3/+2", "above_valence_band_eV": null, "below_conduction_band_eV": null}, {"charges": "+2/+1", "above_valence_band_eV": 2.39, "below_conduction_band_eV": 1.47}, {"charges": "+1/0", "above_valence_band_eV": 2.79, "below_conduction_band_eV": 1.06}, {"charges": "0/-2", "above_valence_band_eV": 3.13, "below_conduction_band_eV": 0.72}], "formation_energy_with_fermi_level_at_valence_band_top_eV": {"+4": -4.77, "+3": null, "+2": -3.34, "+1": -0.95, "0": 1.84, "-1": 5.48, "-2": 8.11}, "formation_energy_with_fermi_level_in_mid_gap_eV": 0.52, "growth_for_these_energies": {"favours_the_defect": "most", "chemical_potentials_from_elements_at_0_K_eV": {"Pb": 0.0}, "in_equilibrium_with": ["the phases into which the crystal would decompose, in its place", "elemental Pb"]}, "opposite_growth": {"chemical_potentials_from_elements_at_0_K_eV": {"Pb": -1.4}, "in_equilibrium_with": ["the phases into which the crystal would decompose, in its place", "O₂ gas at 1000 K and 1 bar", "solid PbO from the Materials Project"], "adds_to_formation_energy_eV": 1.4}, "unpaired_electrons": {"+4": 0, "+3": 1, "+2": 0, "+1": 1, "0": 0, "-2": 0}, "capture_of_a_carrier": {"charge_before": 1, "captures": "hole", "zero_phonon_line_eV": 2.39, "relaxation_energy_eV": 0.57, "mean_phonon_energy_meV": null, "huang_rhys_factor": null, "classical_barrier_to_nonradiative_capture_eV": null, "emission_peak_if_radiative_eV": 1.82, "emission_width_at_300_K_eV": 0.45}}, "ground_state": {"method": "r²SCAN", "program": "our DFT code", "energy_above_hull_meV_per_atom": 44, "magnetic_order": "none"}, "notes_on_the_results": {"notes": ["Aligned by the mean electrostatic potential, HSE06's valence-band top lies 0.45 eV below r²SCAN's, and its conduction-band bottom 0.42 eV above r²SCAN's, whose gap is 2.99 eV with the supercell's settings. These values leave out spin–orbit coupling, which narrows the ground state's gap by 0.09 eV. Unless it is said below, a deep level stays put while those edges move, so its depth changes by that edge's shift.", "The formation energies and levels are from single points in our DFT code with r²SCAN, at the same k-point, on the structures that VASP relaxed: the perfect cell's and the defect's at charges of +4, +3, +2, +1, 0, −1 and −2. The elements' energies are our DFT code's too, as the chemical potentials are. The structures, the spins, the orbitals that decide which states count and the relaxation that follows a capture are VASP's. So are r²SCAN's own gap and band edges above, and the energy by which the perfect crystal traps a carrier, which therefore compares only roughly with the energies here.", "The level (0/−2) takes more than one electron at once (negative U), and there the charge −1 lies 0.50 eV higher. It isn't clear whether one of its orbitals shifts with a band edge from r²SCAN to HSE06, which leaves its level (+4/+3) and its level (+3/+2) unsettled.", "At a charge of +2, it has 4 O at 2.26 to 2.52 Å. At a charge of +1, with one unpaired electron and 45% of the atoms' spin on one Pb, it has 2 O at 2.32 Å. At a charge of +3, with one unpaired electron and 63% of the atoms' spin on two Pb and three O, it has 4 O at 2.23 to 2.47 Å. At a charge of +4, it has 4 O at 2.18 to 2.39 Å. At a charge of 0, it has 2 O at 2.42 Å.", "These energies put the crystal 17 meV per atom above its competing phases of other formulas, which is within the functional's error, so it is taken as level with them, which narrows the chemical potentials' range or fixes them.", "At a charge of +1 the defect can capture a hole from the valence-band top, which frees 2.39 eV. The atoms then rearrange, by 36.1 amu^½ Å in mass-weighted distance, and give 0.57 eV to phonons, so the emission peaks at 1.82 eV. Of that relaxation, 0.34 eV is the correction for the cell's size, mostly for the ions' polarisation beyond it. The motion and its forces are only those within the cell. An atom moves by 1.5 Å or more, so that distance is too long if a like site lies nearer. By the forces that set off that motion, the phonons' mean energy is 44 meV, and so the Huang–Rhys factor is 13. That makes the band 0.37 eV wide at half its height in the cold, and 0.45 eV at 300 K. The two states' parabolas cross 1.5 eV up, which is the classical barrier to capture without light. Any error in HSE06's gap passes into these energies. One pair of parabolas doesn't describe so long a move, so the phonons' energy, the Huang–Rhys factor and the barrier can't be trusted. The hole is taken from its band's edge, though by this method it first traps itself in this crystal, by 0.37 eV, which would lower the zero-phonon line by as much. In our tests in GaN, this method's emission peaks were 0.15 to 0.9 eV too low.", "These numbers aren't settled, and are only for information. With the Fermi level at the valence-band top, the formation energy came out at −4.10 eV at a charge of +3. Counted from the valence-band top, the runs put the level (+4/+3) at 0.67 eV and the level (+3/+2) at 0.77 eV.", "O₂ is taken as no richer than at 1000 K and 1 bar, and all else is at 0 K. With the Fermi level less than 1.67 eV above the valence-band top its energy is below zero, so it would form until it had pushed the Fermi level back.", "The size correction reaches 1.8 eV, so the energy at a charge of +4 is less sure. Its structure at a charge of −2 isn't described here, and may differ by bonds that are broken or made. Each charge's spin was chosen at a k-point that splits degenerate levels, and in PBEsol unless another came close there, so a higher one may be the true one. Only its likeliest places were calculated, so a lower one may have been missed. Only the nearest neighbours are listed, so longer bonds may be left out. In such a compound of Pb and Ti, HSE06's gap may be too wide as well as too narrow, and the levels' depths err with it. The edges' error also passes into the formation energies of charged states, and of those with a shallow or localised carrier.", "The remaining notes are on the crystal's structure and ground state.", "The crystal's relaxation moved far from the starting structure.", "The crystal lies 44 meV per atom above another structure of this formula, a measured one (COD 2107521) in space group P4mm."]}, "run_times": {"this_property": ["Our DFT code, r²SCAN single point (20 atoms, 30 k-points): 6 s on 4 vCPUs (AMD EPYC).", "Our DFT code, HSE06 single point with band energies (20 atoms, 16 k-points, bands at 3 k-points): 80 s on 16 vCPUs (Intel Xeon).", "Our DFT code, r²SCAN single point with band energies (20 atoms, 54 k-points, bands at 4 k-points): 16 s on 4 vCPUs (Intel Xeon).", "Our DFT code, r²SCAN DFPT Γ-point phonons, permittivity and Born charges with their ground state (20 atoms, 30 k-points, further k-points of its own for the field's response): 29 s on 16 vCPUs (AMD EPYC).", "pydefect, finite-size charge corrections, 22 runs: 2 to 3 s each on 4 vCPUs, summing to 46 s.", "Our DFT code, r²SCAN single point, 8 runs (1 k-point): from 44 s (61 atoms) to 1.8 min (61 atoms, spin-polarised, charged cell) on 4 vCPUs (Intel Xeon), summing to 9.3 min.", "Its runs, timed or not, include those on the perfect crystal, and any on an element, but not those behind its hull of competing phases."]}}